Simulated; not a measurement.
{"formula": "CsICl2", "space_group": "R-3m", "property": "large polarons", "method": {"name": "r²SCAN+rVV10, by Fröhlich's model and Feynman's solution of it, from the band masses, the Born charges and the vibrations at Γ, with the response to a field in r²SCAN", "program": "dft", "known_error": "In our tests on six simple semiconductors and halides, the electrons' coupling lay within 20% of the value that follows from measurements in five (listed by Devreese, arXiv:cond-mat/0004497) and was half of it in CuCl (whose measured phonon we took from memory), and holes, edges of d or f bands and compounds of Pb, Bi or Po weren't tested."}, "notes": ["Spin–orbit coupling is left out. Where an edge is made of the levels of I, other than s levels, it can change that carrier's mass severalfold, and the other values change with the mass.", "Masses are in electron masses, at the polar phonons' energy from each band edge, and α is the Fröhlich coupling. The model leaves out short-range forces, which can trap a carrier whatever its α.", "Here k is in the reciprocal vectors of the cell that is given.", "The remaining notes are on the crystal's structure and ground state.", "The gap of a halide in r²SCAN+rVV10 is typically 25 to 35% too narrow, by our tests."], "caution": "Some of these results are doubtful; see the notes after them.", "structure": {"cell": {"a": 6.219, "c": 12.279}, "sites": [["Cs", "3a", 0, 0, 0], ["I", "3b", 0, 0, 0.5], ["Cl", "6c", 0, 0, 0.2919]], "relaxed_in": "r²SCAN+rVV10", "starting_structure": "a measured one from the Crystallography Open Database"}, "values": {"electron_frohlich_coupling": 5.17, "electron_polaron_binding_meV": 92, "electron_polaron_mass_m_e": null, "hole_frohlich_coupling": 5.56, "hole_polaron_binding_meV": null, "hole_polaron_mass_m_e": null, "mean_longitudinal_polar_phonon_meV": 18}, "ground_state": {"method": "r²SCAN+rVV10", "program": "dft", "energy_above_hull_meV_per_atom": 0, "magnetic_order": "none"}, "notes_on_the_results": {"notes": ["ε∞ is 3.36 and ε₀ is 6.96, and 1/ε∞ − 1/ε₀, as a mean over directions, is 0.152. The longitudinal polar modes that screen most lie between 9 and 35 meV. One mean stands for them only roughly.", "Electrons, at a point near k = (0, 0, 0.63): the conductivity mass is 0.97, and α uses ⟨√m⟩² = 1.3. Summed over the polar modes, α is 5.17, and with a mean phonon of 16 meV the length √(ħ/2mω) is 13.6 Å. The polaron is bound by 91.9 meV, and its mass is 8.5. With the band's anisotropy, the coupling is taken to add to the polaron's mass as α = 6.35 would in a round band. By direction and band, the masses run from about 0.42 to 2.8 or more, so one mass stands for them only roughly. The polaron's mass counts as no value, since at so strong a coupling it rises steeply with any error in α, and the carrier may trap itself.", "Holes, at the zone-boundary point k = (0, 0.5, 1): the conductivity mass is 1.3, and α uses ⟨√m⟩² = 1.5. Summed over the polar modes, α is 5.56, and with a mean phonon of 17 meV the length √(ħ/2mω) is 12.0 Å. The polaron is bound by 105 meV, and its mass is 11. With the band's anisotropy, the coupling is taken to add to the polaron's mass as α = 6.27 would in a round band. By direction and band, the masses run from about 0.75 to 4.5 or more, so one mass stands for them only roughly. The polaron's binding and mass count as no value, since so strongly coupled a carrier may well trap itself and hop, which a large polaron's model doesn't describe."]}, "run_times": {"this_property": ["r²SCAN+rVV10 finite-difference Γ-point phonons with their ground state (4 atoms, 5×5×5 k-mesh): 18 s on 16 vCPUs (Intel Xeon).", "r²SCAN DFPT permittivity and Born charges with their ground state (4 atoms, 5×5×5 k-mesh, further k-points of its own for the field's response): 13 s on 4 vCPUs (AMD EPYC).", "r²SCAN+rVV10 single point with band energies, 2 runs (4 atoms, 80 k-points): 9 s (bands at 70 k-points) and 10 s (bands at 105 k-points) on 4 vCPUs (Intel Xeon).", "Together these used 6.9 vCPU-minutes."]}}